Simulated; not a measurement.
{"formula": "C9H10AgNO3", "space_group": "P2_1", "property": "point defect", "of": {"defect": "H vacancy", "site": ["H", "2a", 0.3552, 0.3509, 0.952]}, "method": {"name": "r²SCAN+rVV10 supercell at one k-point, searched from several starting structures in PBEsol, corrected for its size, and set against HSE06's band edges", "program": "VASP 6.6.1, with our DFT code for the band edges and the permittivity, and pydefect 0.10.1 for the correction"}, "notes": ["Only the nearest neighbours are listed, so longer bonds may be left out.", "The remaining notes are on the crystal's structure and ground state.", "r²SCAN+rVV10 puts Cu's and Ag's filled d levels too high, so such a compound's gap is typically 0.6 to 1.1 eV too narrow, and can close."], "caution": "Some of these results are doubtful; see the notes after them.", "structure": {"cell": {"a": 7.269, "b": 7.122, "c": 8.883, "beta": 100.73}, "sites": [["Ag", "2a", 0.0484, 0.0006, 0.1224], ["C", "2a", 0.0482, 0.8106, 0.4047], ["C", "2a", 0.0808, 0.4837, 0.2415], ["C", "2a", 0.0921, 0.0711, 0.7686], ["C", "2a", 0.1122, 0.2359, 0.6883], ["C", "2a", 0.2219, 0.7235, 0.4176], ["C", "2a", 0.2392, 0.5596, 0.335], ["C", "2a", 0.3004, 0.3284, 0.7041], ["C", "2a", 0.3576, 0.4417, 0.8531], ["C", "2a", 0.4419, 0.0088, 0.1398], ["O", "2a", 0.3151, 0.8871, 0.0954], ["O", "2a", 0.41, 0.4791, 0.3503], ["O", "2a", 0.4108, 0.1722, 0.1786], ["N", "2a", 0.2272, 0.5984, 0.8589], ["H", "2a", 0.0367, 0.9379, 0.4696], ["H", "2a", 0.0948, 0.3544, 0.1793], ["H", "2a", 0.2146, 0.01, 0.8406], ["H", "2a", 0.2233, 0.6793, 0.7637], ["H", "2a", 0.2772, 0.6843, 0.95], ["H", "2a", 0.303, 0.4231, 0.6077], ["H", "2a", 0.3456, 0.7841, 0.4882], ["H", "2a", 0.3552, 0.3509, 0.952], ["H", "2a", 0.4077, 0.2218, 0.7016], ["H", "2a", 0.4047, 0.3649, 0.2876]], "relaxed_in": "r²SCAN+rVV10", "starting_structure": "a measured one from the Crystallography Open Database"}, "values": {"stable_charges": null, "transition_levels": null, "formation_energy_with_fermi_level_at_valence_band_top_eV": null, "formation_energy_with_fermi_level_in_mid_gap_eV": null}, "ground_state": {"method": "r²SCAN+rVV10", "program": "our DFT code", "energy_above_hull_meV_per_atom": 184, "magnetic_order": "none"}, "notes_on_the_results": {"notes": ["Charges from +3 to −1 were calculated, in a supercell of 96 atoms whose images lie 10.2 Å apart. There, at one mean-value k-point, away from Γ, VASP relaxed eleven defect structures with PBEsol, and then, with r²SCAN+rVV10, the best at each charge that the defect held. A relaxation stops, often at its first step in the second functional, once it is predicted to gain under 4 meV more in the first or 8 meV in the second, and that gain is counted. One that runs out of steps may have up to 50 meV left. The size correction (after Kumagai and Oba) uses a static permittivity of 3.4 to 3.9 by axis. Of three sites it is on the one that is lowest at a charge of +1, by 1.67 and 2.32 eV in PBEsol. Its other charges were started only there, and on another site its levels may differ. Of the ten sites that H has, only three were calculated.", "The band edges are HSE06's, by our DFT code, 4.4 eV apart. Aligned by the mean electrostatic potential, HSE06's valence-band top lies 0.57 eV below r²SCAN+rVV10's, and its conduction-band bottom 0.42 eV above r²SCAN+rVV10's, whose gap is 3.39 eV with the supercell's settings. Unless it is said below, a deep level stays put while those edges move, so its depth changes by that edge's shift.", "The defect's levels aren't settled, since at a charge of +3 and +2 the whole cell rearranged. Started from the same rearrangement, the perfect supercell gains nothing that matters in PBEsol, so the rearrangement is the defect's own, and reaches too far for this cell.", "The study goes on without counting those runs of the defect, so none of the numbers below is settled. That leaves no calculated state at a charge of +3 and +2, though one there may be stable. It may lie far lower, so any formation energy below may be far too high, and any charge beyond those that were calculated is a guess. As the Fermi level rises through the gap, the defect's charge goes from +1 to 0, then −1. (+1/0) lies 1.05 eV above the valence-band top and 3.33 eV below the conduction-band bottom. (0/−1) lies 2.83 eV above the valence-band top and 1.56 eV below the conduction-band bottom.", "At a charge of +1, one Ag atom nearby moves 1.7 Å, and then has 1 O at 2.23 Å, 3 H at 2.25 to 2.69 Å and 3 C at 2.40 to 2.70 Å. At a charge of 0, with one unpaired electron and 58% of the atoms' spin on one C, its nearest C (at first 1.09 Å away) moves about 0.5 Å outwards. At a charge of −1, its nearest C (at first 1.09 Å away) moves about 0.5 Å outwards.", "Formation energy, not settled: 1.48 eV with the Fermi level in mid-gap (0.43 eV at the valence-band top and −0.08 eV at the conduction-band bottom), with a chemical potential, counted from the element at 0 K, of −0.32 eV for H, in equilibrium with elemental C, solid CH₄ from the Materials Project, solid H₂O from the Materials Project and solid NH₃·H₂O. By these energies the crystal can't form from H₂, N₂ and O₂ at 1000 K and 1 bar (−0.71 eV for H, −1.03 eV for N and −1.10 eV for O), so, of the growths that its competing phases allow, the one that needs the least of those gases is taken, whether or not it is the best. Where the energy is below zero, the defect would form until it had moved the Fermi level. These energies put the crystal 184 meV per atom above its competing phases of other formulas, so it is taken as level with them, which narrows the chemical potentials' range or fixes them.", "At a charge of −1 the defect can capture a hole from the valence-band top, which frees 2.83 eV. Its luminescence isn't settled, since its levels aren't, so these numbers are only for information. The atoms then move, by 6.9 amu^½ Å in mass-weighted distance, and give 0.75 eV to phonons, so the emission peaks at 2.07 eV. Of that relaxation, 0.14 eV is the correction for the cell's size, mostly for the ions' polarisation beyond it. The motion and its forces are only those within the cell. By the forces that set off that motion, the phonons' mean energy is 150 meV, and so the Huang–Rhys factor is 5.0. That makes the band 0.79 eV wide at half its height in the cold, and 0.79 eV at 300 K. The two states' parabolas cross 1.4 eV up, which is the classical barrier to capture without light. Any error in HSE06's gap passes into these energies.", "At a charge of +3 and +2 at least one starting structure didn't settle, or rearranged the whole cell, and is left out."], "on_the_method": {"known_error": "This sort of defect wasn't checked systematically, but donors' levels deeper than 0.1 eV were 0.4 eV from measured ones on average, and anion vacancies' 0.6 eV; formation energies were 0.5 eV off for Schottky and Frenkel pairs, nearly all in halides, and a like calculation of neutral oxygen vacancies was 0.8 eV off."}}, "run_times": {"this_property": ["Our DFT code, r²SCAN single point, 2 runs (48 atoms): 10 s (24 k-points) and 22 s (90 k-points) on 16 vCPUs (AMD EPYC).", "Our DFT code, r²SCAN single point with band energies, 3 runs (48 atoms, 24 k-points): from 11 s (bands at 9 k-points) to 32 s (bands at 75 k-points) on 16 vCPUs (AMD EPYC), summing to 61 s.", "Our DFT code, HSE06 single point with band energies (48 atoms, 18 k-points, bands at 1 k-point): 2.6 min on 16 vCPUs (Intel Xeon).", "Our DFT code, r²SCAN single point with band energies (48 atoms, 40 k-points, bands at 4 k-points): 24 s on 16 vCPUs (Intel Xeon).", "Our DFT code, r²SCAN DFPT Γ-point phonons, permittivity and Born charges with their ground state (48 atoms, 24 k-points, further k-points of its own for the field's response): 4.7 min on 16 vCPUs (Intel Xeon).", "pydefect, finite-size charge corrections, 11 runs: 2 to 3 s each on 4 vCPUs (AMD EPYC), summing to 27 s.", "Its runs, timed or not, include those on the perfect crystal, and any on an element, but not those behind its hull of competing phases."]}}